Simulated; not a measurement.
{"formula": "CeGdCu2O2S2", "space_group": "P4mm", "property": "effective masses", "method": {"name": "r²SCAN without spin–orbit coupling or phonons, as the bare bands' conductivity masses, averaged over each edge's carriers at 300 K", "program": "The DFT code and BoltzTraP2 26.3.1"}, "notes": ["A carrier's mass is the harmonic mean over directions.", "The distance to the next band is the least at one k-point, among the states within 0.1 eV of the edge.", "The masses are averaged over magnetic domains.", "A density-of-states mass is that of one band with both spins which would hold as many carriers.", "Spin–orbit coupling on its heavy atoms can change the masses markedly.", "The moments are held in their order, which a real crystal may have lost at 300 K. Another order, even of nearly the same energy, can halve or double a heavy mass.", "Values are capped at 50 mₑ. A heavier mass is only rough, and the interpolation's noise can make it far too light.", "Coordinates of k are in the reciprocal axes of the conventional cell.", "The remaining notes are on the crystal's structure and ground state.", "r²SCAN leaves the 4f electron of trivalent Ce at the Fermi level, which can make an insulator a metal. A partly filled 4f shell has several states in r²SCAN, and a calculation can end in one that is up to 0.1 eV per atom above the lowest. r²SCAN binds monovalent Cu in oxides too weakly against divalent Cu and the metal, by about 0.1 eV for each Cu atom in our test against measurement. So it makes Cu₂O unstable against CuO and Cu, though the real one is stable.", "Beside the open 4f shell of trivalent Ce, Eu or Yb, the gap in r²SCAN usually opens at the 4f levels, and was 4 to 8 times too narrow in our tests on five oxides.", "r²SCAN can choose the wrong magnetic order, or give one to a crystal that really has none."], "caution": "Some of these results are doubtful; see the notes after them.", "structure": {"cell": {"a": 3.891, "c": 8.428}, "sites": [["Ce", "1a", 0, 0, 0], ["Gd", "1b", 0.5, 0.5, 0.2888], ["Cu", "2c", 0.5, 0, 0.6422], ["O", "2c", 0.5, 0, 0.1516], ["S", "1a", 0, 0, 0.4775], ["S", "1b", 0.5, 0.5, 0.8097]], "relaxed_in": "r²SCAN", "starting_structure": "a calculated one from the Open Quantum Materials Database"}, "values": {"electron_mass_mₑ": 1.3, "electron_masses_by_direction_mₑ": {"in the ab plane": 0.85, "along c": "over 50"}, "electron_density_of_states_mass_mₑ": 1.3, "effective_density_of_conduction_states_at_300_K_per_cm3": 3.6e+19, "conduction_bottom_at": "Z", "distance_to_the_next_conduction_band_of_its_spin_eV": 0.52, "distance_to_the_conduction_bottom_of_the_other_spin_eV": 0.36, "hole_mass_mₑ": 22, "hole_masses_by_direction_mₑ": {"in the ab plane": 16, "along c": "over 50"}, "hole_density_of_states_mass_mₑ": 9.5, "effective_density_of_valence_states_at_300_K_per_cm3": 7.4e+20, "valence_top_at": "near k = (0.11, 0, 0.5)", "distance_to_the_next_valence_band_of_its_spin_eV": 1.28, "distance_to_the_valence_top_of_the_other_spin_eV": 1.31}, "ground_state": {"method": "r²SCAN", "program": "dft", "energy_above_hull_meV_per_atom": 36, "magnetic_order": "ferrimagnetic", "kind_of_order_is_decided_in_this_method": false}, "notes_on_the_results": {"notes": ["Electrons, whose edge lies at Z: 0.85 mₑ in the ab plane and 85 along c, with a harmonic mean of 1.27. Their density-of-states mass, that of one band with both spins which would hold as many carriers as all their valleys do, is 1.28 mₑ. At the edge's own wavevector, the next band of its spin lies 0.66 eV higher. Among the states within 0.1 eV of the edge, that vertical distance falls to about 0.52 eV. The other spin's edge lies about 0.36 eV higher.", "Holes, whose edge lies at a point near k = (0.11, 0, 0.5): 16.3 mₑ in the ab plane and 63 along c, with a harmonic mean of 21.6. Their density-of-states mass, that of one band with both spins which would hold as many carriers as all their valleys do, is 9.51 mₑ. At the edge's own wavevector, the next band of its spin lies 1.46 eV lower. Among the states within 0.1 eV of the edge, that vertical distance falls to about 1.28 eV. The other spin's edge lies about 1.31 eV lower.", "HSE06 puts the conduction bottom at Γ, so the electrons' masses may differ from these.", "HSE06 puts the valence top at Z, so the holes' masses may differ from these.", "The gap of these bands, 0.27 eV, is well under HSE06's, 2.51, so their edges may be other states than the real ones, or have other shapes.", "The conduction band may be cerium's 4f, which r²SCAN misplaces.", "The remaining notes are on the crystal's structure and ground state.", "The magnetic order is undecided, since the lowest states are too close to rank with confidence.", "The gap depends on the order: in r²SCAN and on the same k-points, another state, with opposed spins and no net moment, has a gap that is 0.17 eV wider.", "A distortion to a lower symmetry shifts atoms by up to 0.02 Å, which is averaged out in the structure that is given."], "on_the_method": {"known_error": "We have no test on magnets or on bands as narrow as its holes', whose masses depend strongly on the functional, and whose real carriers often hop as small polarons."}}, "run_times": {"this_property": ["r²SCAN single point with band energies, 6 runs (8 atoms, 294 k-points, spin-polarised): from 4.0 min (bands at 113 k-points) to 6.2 min (bands at 256 k-points) on 16 vCPUs (Intel Xeon), summing to 28 min.", "BoltzTraP2, band interpolation and Boltzmann transport (8 atoms, 4 bands, 535 irreducible k-points): 7 s on 4 vCPUs (AMD EPYC).", "Together these used 7.5 vCPU-hours."]}}